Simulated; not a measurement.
{"fragment": "BHN(C(CH3)(NCH3))(CH3)", "formula": "BC4H10N2", "face": "Cu(111)", "about": "Part of a network of reactions for the thermal atomic layer deposition of Cu on itself. The slab was cut from the crystal at rev-vdW-DF2's lattice (a = 3.608 Å), and is 6.2 Å thick, with its lowest 50% of atoms held. In rev-vdW-DF2's tests of this slab with Cl, CO and an adatom, a finer k-mesh than the energies' moved an energy of adsorption by up to 0.02 eV (1.4%), a wider cell (where the site was the same) by 0.03 eV (2.2%), and more held layers by 0.04 eV (3.0%), where the percentages are of those energies' mean size.", "method": "Plane-wave PAW DFT. rev-vdW-DF2 made the structures and vibrations, from starts that learned potentials proposed, and r²SCAN+rVV10, optB88-vdW and RPBE are single points on those structures. optB88-vdW is close kin to rev-vdW-DF2, so their agreement shows little, and RPBE has no dispersion, so it binds large fragments too weakly. A star marks what is adsorbed. Each fragment is alone in its cell on a clean face, where a film that grows is crowded and rough. Energies are electronic, with no zero-point energy unless they say so. The slab is Cu64, with its lowest 32 atoms held, in a cell of 0.90 nm² by 25 Å, with a dipole correction. Its k-mesh is 2×2 shifted for structures and 4×4 shifted for energies, which are extrapolated from a Gaussian smearing of 0.2 eV. Each energy had a search for lower electronic states. rev-vdW-DF2's also tested for a magnet, and the other methods have spin only where it found one. Free molecules and solids were relaxed in rev-vdW-DF2 too, in cells and meshes of their own, and each method has one cutoff for them and the slab. Atoms count as bonded within 1.22 times the sum of their covalent radii plus 0.1 Å, and hollows of different stacking aren't told apart. Wavenumbers are with the slab held still, so by the reduced mass the stretch of a bond to one of its atoms is too low, by up to about half where that atom is much the lighter.", "search": "The learned potential PET-MAD relaxed 112 starts, which were made by docking it at random sites. It then tried 96 changes to the lowest. Another learned potential relaxed 144 more starts. DFT relaxed 5 of the proposed structures.", "known_errors": ["Against 9 binding energies of H, O and small molecules on Ru, Rh and Ir, derived from measurements, the mean absolute error was 0.33 eV (29% of the mean size) in rev-vdW-DF2, 0.49 (43%) in r²SCAN+rVV10, 0.33 (29%) in optB88-vdW and 0.29 (25%) in RPBE. In rev-vdW-DF2, all of them were too strong. RPBE's error is mostly that of NH₃ and two alkanes, which it binds too weakly or not at all. In rev-vdW-DF2, 7 differences between them of over 0.2 eV (0.61 on average) were 25% off, and 100% had the right sign. So rev-vdW-DF2 missed our pass mark (0.2 eV and 25%, with differences under 50% off and 85% right in sign). Trends between faces are barely tested. No measured case had a halogen, a precursor or a large ligand, or was on Mo or a compound.", "A random 75 early fragments were searched again, about three times as hard and from another seed. In rev-vdW-DF2 that found a state over 0.1 eV lower (3% of a mean formation energy) in 6 of them, by at most 0.8 eV. The larger ones among them had had about 50 to 65 starts on PET-MAD, where later ones have 112."], "first_starts_that_became_something_else_on_PET-MAD": {"cyclo[BHC(CH3)(NCH3)N(CH3)]*": 7, "cyclo[BHN(CH3)C(CH3)N(CH3)]*": 1, "cyclo[BHCH3C(NCH3)N(CH3)]*": 1, "BH2N(C(CH3)(NCH2))(CH3)*": 1}, "formation_energy_eV": {"reaction": "BH3(g) + 2 NH3(g) + 4 CH4(g) → BHN(C(CH3)(NCH3))(CH3)* + 7.5 H2(g)", "rev-vdW-DF2": 2.55, "r²SCAN+rVV10": 2.8, "optB88-vdW": 2.53, "RPBE": 4.78, "range": "2.25 eV, 71% of their mean size (0.27 eV without RPBE)", "signs": "agree"}, "in_rev-vdW-DF2": {"bonded": "B to 3 Cu; H to 1 Cu; N to 1 Cu", "bonds_to_the_slab_Å": {"B1–Cu(s)": [2.06, 2.12, 2.13], "H2–Cu(s)": [1.7], "N13–Cu(s)": [2.05]}, "own_bonds_Å": {"B1–H2": 1.29, "B1–N3": 1.46, "N3–C4": 1.48, "N3–C8": 1.39, "C8–C9": 1.51, "C8–N13": 1.3, "N13–C14": 1.47}, "bader_charge_e": -0.17, "bader_charges_e": {"B1": 1.02, "N3": -1.38, "C4": 0.32, "C8": 1.01, "C9": 0.02, "N13": -1.1, "C14": 0.31}, "work_function_eV": {"clean": 5.02, "with_it": 3.25}, "d_band_centre_of_the_bonded_atoms_when_clean_eV": -2.44, "largest_move_of_a_slab_atom_Å": 0.27, "wavenumbers_cm-1": "41 51 87 95 167 171 179 188 204 228 278 338 358 436 464 525 555 576 605 767 938 1001 1014 1041 1070 1090 1101 1124 1191 1306 1352 1380 1403 1408 1419 1428 1438 1449 1454 1464 1549 1878 2890 2930 2946 2951 2967 3007 3018 3038 3068", "poses_and_their_eV_above_it_on_the_structures_mesh": [["B to 3 Cu; H to 1 Cu; N to 1 Cu", 0.0], ["B to 3 Cu; H to 1 Cu; N to 1 Cu", 0.03], ["B to 3 Cu; H to 1 Cu; N to 1 Cu", 0.13], ["B to 3 Cu; H to 1 Cu; N to 1 Cu", 0.15]], "structure_Å": "B1 0.00 0.00 1.49; H2 0.01 -1.27 1.71; N3 -0.30 0.59 2.79; C4 -0.92 -0.31 3.78; H5 -1.49 -1.07 3.25; H6 -0.16 -0.81 4.41; H7 -1.62 0.24 4.42; C8 -0.07 1.90 3.17; C9 0.08 2.15 4.66; H10 -0.83 2.61 5.08; H11 0.28 1.22 5.21; H12 0.91 2.84 4.84; N13 0.05 2.88 2.32; C14 0.31 4.21 2.88; H15 1.35 4.29 3.25; H16 0.19 4.96 2.09; H17 -0.39 4.46 3.69; Cu(s) 1.27 0.69 0.02; Cu(s) -0.04 -1.55 0.04; Cu(s) -1.34 0.68 -0.02; Cu(s) -0.03 2.86 0.27"}, "run_times": ["a search for a fragment's poses with the learned potential PET-MAD (81 atoms): 893 s on 16 vCPUs (AMD EPYC).", "relaxations with a learned potential, and not DFT (81 atoms): 32 s on one shared H100.", "rev-vdW-DF2 relaxation of a slab, 6 runs (64 to 81 atoms): 33 to 356 s each on 16 vCPUs (AMD EPYC, Intel Xeon).", "rev-vdW-DF2 single point on a slab, with a search for lower electronic states, 3 runs (64 to 81 atoms): 22 to 472 s each on 16 vCPUs (AMD EPYC).", "r²SCAN+rVV10 single point on a slab, with a search for lower electronic states, 2 runs (64 to 81 atoms): 210 to 570 s each on 16 vCPUs (AMD EPYC, Intel Xeon).", "optB88-vdW single point on a slab, with a search for lower electronic states, 2 runs (64 to 81 atoms): 70 to 73 s each on 16 vCPUs (AMD EPYC, Intel Xeon).", "RPBE single point on a slab, with a search for lower electronic states, 2 runs (64 to 81 atoms): 50 to 104 s each on 16 vCPUs (AMD EPYC).", "rev-vdW-DF2 force constants of an adsorbate by finite differences in the DFT code, 3 runs (81 atoms): 789 to 1,487 s each on 16 vCPUs (AMD EPYC, Intel Xeon)."]}